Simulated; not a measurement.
{"formula": "Cs2AgBiCl6", "space_group": "Fm-3m", "property": "Seebeck coefficient against doping and temperature", "of": {"carriers": "holes"}, "method": {"name": "Boltzmann equation at a constant relaxation time, on r²SCAN's bands with spin–orbit coupling and without rVV10", "program": "The DFT code and BoltzTraP2 26.3.1", "known_error": "In our only tests with gaps over 1 eV in r²SCAN, on three oxides and TiCoSb, whose gaps reach 2.2 eV, it fell short of all 14 measured coefficients, typically by a third."}, "notes": ["BoltzTraP2 interpolated the bands from 96 k-points that symmetry leaves distinct, and misses further points near the edges by about 1 meV.", "Each mass is that of one parabolic band with as many holes and the same conductivity or Seebeck coefficient.", "While one sign of carrier conducts, the coefficient depends on how the relaxation time changes with energy, and not on its length. The second set of values has scattering in proportion to the density of states, which in doped crystals missed measurements by more, nearly always falling short, and sometimes had the wrong sign.", "The highest power factor is sought among the dopings of 10¹⁷ to 10²¹ per cm³ that give the coefficient the carriers' own sign, and leave the Fermi level within 0.5 eV of the gap.", "Doping only moves the Fermi level in the static crystal's bands, which is crude at 10²¹ per cm³. Phonon drag and polarons are left out, and whether the crystal can be so doped or so heated isn't calculated.", "The remaining notes are on the crystal's structure and ground state.", "r²SCAN+rVV10 puts Cu's and Ag's filled d levels too high, so such a compound's gap is typically 1 to 2 eV too narrow, and can close.", "With spin–orbit coupling a gap in r²SCAN+rVV10 is usually too narrow, so it needn't be nearer the real one than the gap without."], "caution": "Some of these results are doubtful; see the notes after them.", "structure": {"cell": {"a": 10.719}, "sites": [["Cs", "8c", 0.25, 0.25, 0.25], ["Ag", "4a", 0, 0, 0], ["Bi", "4b", 0.5, 0.5, 0.5], ["Cl", "24e", 0.2486, 0, 0]], "relaxed_in": "r²SCAN+rVV10", "starting_structure": "a measured one from the Crystallography Open Database"}, "values": {"net_doping_per_cm3": [1e+18, 1e+19, 1e+20, 1e+21], "seebeck_coefficient_microvolt_per_K": {"300 K": [521, 326, 155, 31], "600 K": [620, 423, 232, 60], "900 K": [665, 466, 270, 82]}, "seebeck_coefficient_with_scattering_by_density_of_states_microvolt_per_K": {"300 K": [450, 256, 95, 34], "600 K": [562, 366, 186, 61], "900 K": [628, 430, 241, 81]}, "conductivity_over_relaxation_time_1e18_per_ohm_m_s": {"300 K": [0.063, 0.63, 6.0, 51], "600 K": [0.058, 0.58, 5.7, 49], "900 K": [0.055, 0.55, 5.4, 47]}, "undoped_seebeck_coefficient_microvolt_per_K": {"900 K": 440}, "undoped_seebeck_coefficient_with_scattering_by_density_of_states_microvolt_per_K": {"900 K": 623}, "undoped_conductivity_over_relaxation_time_1e18_per_ohm_m_s": {"900 K": 0.0003}, "undoped_carriers_of_each_sign_per_cm3": {"900 K": 3900000000000000.0}, "fermi_level_below_the_valence_band_top_eV": {"300 K": [-0.09, -0.03, 0.05, 0.25], "600 K": [-0.24, -0.12, 0.01, 0.25], "900 K": [-0.41, -0.23, -0.04, 0.25]}, "conductivity_mass_in_electron_masses": {"300 K": [0.45, 0.45, 0.47, 0.56], "600 K": [0.48, 0.49, 0.5, 0.57], "900 K": [0.52, 0.52, 0.52, 0.6]}, "seebeck_mass_in_electron_masses": {"300 K": [1.2, 1.2, 1.4, 1.1], "600 K": [1.3, 1.3, 1.4, 1.0], "900 K": [1.3, 1.3, 1.2, 0.95]}, "highest_power_factor_over_relaxation_time_1e10_W_per_m_K2_s": {"300 K": 16, "600 K": 36, "900 K": 50}, "doping_at_that_power_factor_per_cm3": {"300 K": 2e+20, "600 K": 3e+20, "900 K": 3e+20}, "seebeck_coefficient_at_that_power_factor_microvolt_per_K": {"300 K": 112, "600 K": 158, "900 K": 172}, "gap_of_these_bands_eV": 1.71}, "ground_state": {"method": "r²SCAN+rVV10", "program": "dft", "energy_above_hull_meV_per_atom": 0, "magnetic_order": "none"}, "notes_on_the_results": {"notes": ["The bands have a gap of 1.71 eV, against a gap of 2.15 eV without spin–orbit coupling.", "Within 0.3 eV of their top, the valence bands have maxima at X (3 valleys). Valleys with a barrier of under 15 meV between them count as one.", "The undoped values hang on the gap, and the coefficient above all on the assumption that electrons and holes have the same relaxation time. At 900 K they hold only for a perfect crystal, since a real one's defects can outnumber so few carriers. At 900 K the coefficient can be tens of μV/K off, since the sums count no state over 18 kT from the Fermi level. At 300 and 600 K the gap is too wide for the sums to give them."]}, "run_times": {"this_property": ["r²SCAN single point, 2 runs (10 atoms): 6 s (3×3×3 k-mesh) and 7 s (5×5×5 k-mesh) on 4 vCPUs (Intel Xeon).", "r²SCAN single point with band energies, 2 runs (10 atoms, 3×3×3 k-mesh): 5 s (bands at 14 k-points) and 8 s (bands at 22 k-points) on 4 vCPUs (Intel Xeon).", "r²SCAN+SOC single point with band energies, 3 runs (10 atoms, 3×3×3 k-mesh): from 7 s (bands at 10 k-points) to 18 s (bands at 55 k-points) on 16 vCPUs (AMD EPYC), summing to 43 s.", "BoltzTraP2, band interpolation and Boltzmann transport (10 atoms, 3 bands, 96 irreducible k-points): 4 s on 4 vCPUs (AMD EPYC).", "BoltzTraP2, band interpolation and search for valleys (10 atoms, 3 bands, 96 irreducible k-points): 1 s on 4 vCPUs (AMD EPYC).", "Together these used 14 vCPU-minutes."]}}